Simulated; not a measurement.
{"formula": "Na3OCl", "space_group": "Pm-3m", "property": "band gap", "method": {"name": "HSE06, without phonons or spin–orbit coupling, but for the values that name the coupling", "program": "dft", "known_error": "In our tests on 150 semiconductors to which it gave 1 to 4 eV, HSE06 missed the measured gap by 0.3 eV on average, and was up to about 1 eV too narrow in ionic ones."}, "structure": {"cell": {"a": 4.466}, "sites": [["Na", "3c", 0, 0.5, 0.5], ["O", "1b", 0.5, 0.5, 0.5], ["Cl", "1a", 0, 0, 0]], "relaxed_in": "r²SCAN", "starting_structure": "a measured one from the Crystallography Open Database"}, "values": {"band_gap_eV": 3.58, "gap_type": "direct", "valence_top_at": "Γ", "conduction_bottom_at": "Γ", "least_direct_gap_eV": 3.58, "band_gap_with_spin_orbit_eV": 3.57}, "ground_state": {"method": "r²SCAN", "program": "dft", "energy_above_hull_meV_per_atom": 7, "band_gap_eV": 2.74, "magnetic_order": "none"}, "notes_on_the_results": {"notes": ["The gap with spin–orbit coupling is HSE06's, less the 0.01 eV that the coupling takes from the gap in r²SCAN on this structure."]}, "run_times": {"this_property": ["HSE06 single point with band energies (5 atoms, 5×5×5 k-mesh, bands at 3 k-points): 7 s on 16 vCPUs (AMD EPYC).", "r²SCAN+SOC single point with band energies (5 atoms, 5×5×5 k-mesh, with a search for the band edges over many further k-points): 5 s on 16 vCPUs (AMD EPYC).", "Together these used 3.2 vCPU-minutes.", "Of these, the runs added for a study of the band edges with spin–orbit coupling (methods run: r²SCAN+SOC) used 80 vCPU-seconds.", "A calculation may also rest on runs that weren't added for it."]}}